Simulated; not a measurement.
{"formula": "SiH2S", "space_group": "Pmmn", "property": "electric field gradients and quadrupole couplings", "method": {"name": "r²SCAN+rVV10", "program": "dft", "known_error": "In our tests on 74 crystals, 83 quadrupole couplings of various elements lay typically 10% from the measured ones, and within 25% four times in five, though small ones can be far off."}, "notes": ["The gradients are for atoms at rest. Vzz is the tensor's principal value of largest size. A coupling is the size of eQVzz/h, for the isotope's tabulated quadrupole moment Q (Stone, IAEA, INDC(NDS)-0833, 2021).", "Our tests had no ²H.", "The remaining notes are on the crystal's structure and ground state.", "The gap in r²SCAN+rVV10 is typically 20 to 30% too narrow, by our tests."], "caution": "Some of these results are doubtful; see the notes after them.", "values": {"sites": {"Si": {"Vzz_1e21_V_per_m2": -5.16, "asymmetry": 0.91}, "H": {"Vzz_1e21_V_per_m2": 1.37, "asymmetry": 0.01, "isotope": "2H", "quadrupole_coupling_size_MHz": 0.095, "highest_NQR_line_MHz": 0.071}, "S": {"Vzz_1e21_V_per_m2": -14.9, "asymmetry": 0.57, "Vzz_axis": "along b", "isotope": "33S", "quadrupole_coupling_size_MHz": 25.1, "highest_NQR_line_MHz": 13.2}}}, "structure": {"origin_choice": 2, "cell": {"a": 3.315, "b": 8.171, "c": 4.704}, "sites": [["Si", "2a", 0.25, 0.25, 0.113], ["H", "4e", 0.25, 0.1019, 0.932], ["S", "2b", 0.25, 0.75, 0.5991]], "relaxed_in": "r²SCAN+rVV10", "starting_structure": "a calculated one from the Alexandria database"}, "ground_state": {"method": "r²SCAN+rVV10", "program": "dft", "energy_above_hull_meV_per_atom": 17, "magnetic_order": "none"}, "notes_on_the_results": {"notes": ["By Löwdin's projections, S's p orbital along the axis of Vzz holds 1.83 electrons, and the two across it 1.39 each on average. These counts move charge from anions to cations, so they compare only between sites with like neighbours, and to about 0.03 electron. In our tests such counts followed large changes of a gradient, but not always those of about 10%.", "Where the asymmetry is near 1, Vzz's sign and axis say little."]}, "run_times": {"this_property": ["r²SCAN+rVV10 single point with electric field gradients (8 atoms, 288 k-points): 10 s on 4 vCPUs (Intel Xeon).", "r²SCAN+rVV10 single point (8 atoms, 288 k-points): 18 s on 4 vCPUs (Intel Xeon).", "Together these used 1.9 vCPU-minutes."]}}